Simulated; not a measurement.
{"formula": "ScZrSnC", "space_group": "P-3m1", "property": "Mössbauer parameters", "of": {"nucleus": "119Sn"}, "method": {"name": "r²SCAN", "program": "dft", "known_error": "In our tests its isomer shifts missed 27 measured ones by 0.12 mm/s on average, and its splittings were typically a quarter off, and too large for tin(II)."}, "notes": ["The parameters are for atoms at rest. Velocities are for the γ ray of 23.87 keV. The splitting has the sign of eQVzz, for the excited level's tabulated quadrupole moment Q of −132 mb (Stone, IAEA, INDC(NDS)-0833, 2021).", "The isomer shift is against CaSnO₃ or SnO₂, from the density at the nucleus by a straight line that is fitted to the measured shifts of 27 sites. How well it ranks similar crystals hasn't been tested.", "Spin–orbit coupling is left out, which can move the gradients at and beside Sn. In our tests it moved some heavy elements' by next to nothing, and Bi's in Bi₂Se₃ by over half.", "The remaining notes are on the crystal's structure and ground state.", "r²SCAN puts grey tin, the reference for Sn, about 0.1 eV per atom too far below white tin, the metal (against the real difference in Mehl et al., arXiv:2010.07168). So a metal's formation energy can be about 0.1 eV too high for each Sn atom, as our fit to measured intermetallics also finds, with a wide scatter. That changes its energy above the hull only where elemental Sn is a competing phase."], "values": {"sites": {"Sn": {"isomer_shift_mm_per_s": 2.16, "quadrupole_splitting_mm_per_s": 2.81, "Vzz_1e21_V_per_m2": -34.0, "asymmetry": 0, "Vzz_axis": "along c"}}}, "structure": {"cell": {"a": 3.382, "c": 14.672}, "sites": [["Sc", "2d", "1/3", "2/3", 0.0818], ["Zr", "2d", "1/3", "2/3", 0.4151], ["Sn", "2d", "1/3", "2/3", 0.7496], ["C", "1a", 0, 0, 0], ["C", "1b", 0, 0, 0.5]], "relaxed_in": "r²SCAN", "starting_structure": "a calculated one from the Open Quantum Materials Database"}, "ground_state": {"method": "r²SCAN", "program": "dft", "energy_above_hull_meV_per_atom": 23, "magnetic_order": "none"}, "notes_on_the_results": {"notes": ["By Löwdin's projections, Sn's valence shell holds 1.50 s and 2.92 p electrons, of which the p orbital along the axis of Vzz holds 1.28 electrons, and the two across it 0.82 each on average. These counts move charge from anions to cations, so they compare only between sites with like neighbours, and to about 0.03 electron. In our tests such counts followed large changes of a gradient, but not always those of about 10%. In a few test crystals an s electron was worth about +3.6 mm/s of shift, and a p electron −0.4."]}, "run_times": {"this_property": ["r²SCAN single point with electric field gradients, 2 runs (8 atoms): 4 s (1,805 k-points) and 17 s (3,042 k-points) on 16 vCPUs.", "r²SCAN single point (8 atoms, 900 k-points): 27 s on 4 vCPUs (Intel Xeon).", "Together these used 7.4 vCPU-minutes."]}}